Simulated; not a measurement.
{"formula": "CsSmSiS4", "space_group": "P2_12_12_1", "property": "point defect", "of": {"defect": "Sm on Cs's site"}, "method": {"name": "HSE06 supercell at one k-point, with the atoms held where r²SCAN+rVV10 left them after a search in PBEsol, and corrected for its size, with the 4f electrons of Sm held in the core, as many as Sm³⁺ has", "program": "VASP 6.6.1, with our DFT code for the band gap and the permittivities, and pydefect 0.10.1 for the correction", "known_error": "This sort of defect wasn't checked systematically, but donors' levels deeper than 0.1 eV were 0.3 eV from measured ones on average, and anion vacancies' 0.5 eV; any level at which the 4f shell of Sm gains or loses an electron is missing, and so is any charge that needs one."}, "notes": ["Charges from +2 to −2 were calculated, in a supercell of 112 atoms whose images lie 13.4 Å apart. There, at one mean-value k-point, away from Γ, VASP relaxed 19 defect structures with PBEsol, and then, with r²SCAN+rVV10, the best at each charge that the defect held. A relaxation stops, often at its first step in the second functional, once it is predicted to gain under 4 meV more in the first or 8 meV in the second, and that gain is counted. One that runs out of steps may have up to 50 meV left. The size correction (after Kumagai and Oba) uses a static permittivity of 6.3 to 11.0 by axis.", "Only the nearest neighbours are listed, so longer bonds may be left out.", "The remaining notes are on the crystal's structure and ground state.", "Sm is calculated as trivalent, with its 4f electrons held in the core, so their moment and levels are left out. Its PAW file is pslibrary's, regenerated with an added f projector that was set by agreement with VASP.", "Sm's empty 4f level may really lie below the conduction band, and narrow the gap.", "The gap in r²SCAN+rVV10 is usually too narrow, unless a real 4f level lies inside it."], "caution": "Some of these results are doubtful; see the notes after them.", "values": {"host_band_gap_eV": 3.82, "stable_charges": [2, 1, 0], "transition_levels": [{"charges": "+2/+1", "above_valence_band_eV": 2.36, "below_conduction_band_eV": 1.46}, {"charges": "+1/0", "above_valence_band_eV": 2.99, "below_conduction_band_eV": 0.83}]}, "structure": {"cell": {"a": 6.378, "b": 6.708, "c": 17.629}, "sites": [["Cs", "4a", -0.0032, 0.0098, 0.0325], ["Sm", "4a", 0.2069, 0.5164, 0.728], ["Si", "4a", 0.2109, 0.0182, 0.3353], ["S", "4a", 0.0517, 0.5147, 0.0933], ["S", "4a", 0.0698, 0.7489, 0.8564], ["S", "4a", 0.1061, 0.246, 0.8482], ["S", "4a", 0.1181, 0.0651, 0.221]], "relaxed_in": "r²SCAN+rVV10", "starting_structure": "a measured one from the Crystallography Open Database"}, "ground_state": {"method": "r²SCAN+rVV10", "program": "our DFT code", "energy_above_hull_meV_per_atom": 0, "magnetic_order_without_4f_moments": "none"}, "notes_on_the_results": {"notes": ["VASP then ran HSE06 on four of the defect's structures and on the perfect cell, with the atoms held. Those are the states that were stable in r²SCAN or might become so, and the hybrid hasn't tested any other charge. The valence-band top is the perfect cell's highest level, moved by r²SCAN's step from its k-point to the true top, and the gap of 3.8 eV is HSE06's by our DFT code. The 4f electrons of Sm are held in the core, so any band edge, level or trapping that they would bring is left out.", "As the Fermi level rises through the gap, the defect's charge goes from +2 to +1, then 0. (+2/+1) lies 2.36 eV above the valence-band top and 1.46 eV below the conduction-band bottom. (+1/0) lies 2.99 eV above the valence-band top and 0.83 eV below the conduction-band bottom. No negative state was found to be stable in the gap (though the crossing (0/−1) lies only 0.02 eV inside the conduction band).", "Counting from the valence-band top, the study from r²SCAN+rVV10's energies, in the same gap, has (+2/+1) at 2.42 eV; (+1/0) at 2.84 eV.", "At a charge of +2, it has 6 S at 2.81 to 3.13 Å, where Cs had 9 S at 3.43 to 4.18 Å and 1 Si at 3.95 Å (of which 1 Si is now 4.90 Å away and 3 S are now 4.21 to 5.35 Å away), and lies 1.1 Å off the site. At a charge of +1, with one unpaired electron and 65% of the atoms' spin on one Sm, it has 6 S at 2.76 to 3.78 Å, where Cs had 9 S at 3.43 to 4.18 Å and 1 Si at 3.95 Å (of which 1 Si is now 5.09 Å away and 3 S are now 4.50 to 5.33 Å away), and lies 1.2 Å off the site. At a charge of 0, it has 6 S at 2.50 to 3.63 Å, where Cs had 9 S at 3.43 to 4.18 Å and 1 Si at 3.95 Å (of which 1 Si is now 4.87 Å away and 3 S are now 4.30 to 5.18 Å away), and lies 1.0 Å off the site.", "HSE06 often makes so wide a gap too narrow, by a few tenths of an eV or, in the widest, by over 2 eV, so levels may lie further from one edge or both than is given, and one just inside the true gap may be missed."]}, "run_times": {"this_property": ["Our DFT code, r²SCAN single point, 2 runs (28 atoms): 24 s (12 k-points) and 89 s (60 k-points) on 4 vCPUs (Intel Xeon).", "Our DFT code, r²SCAN single point with band energies, 3 runs (28 atoms): from 26 s (12 k-points, bands at 13 k-points) to 70 s (36 k-points, bands at 4 k-points) on 4 vCPUs, summing to 2.3 min.", "Our DFT code, HSE06 single point with band energies (28 atoms, 8 k-points, bands at 2 k-points): 3.4 min on 32 vCPUs (Intel Xeon).", "Our DFT code, r²SCAN DFPT Γ-point phonons, permittivity and Born charges with their ground state (28 atoms, 12 k-points, 72-point k-mesh for the field's response in a reduced basis): 9.1 min on 16 vCPUs (AMD EPYC).", "pydefect, finite-size charge corrections, 21 runs: 2 to 4 s each on 4 vCPUs, summing to 56 s.", "Its runs, timed or not, include those on the perfect crystal, and the semilocal search for the defect's structures."]}}